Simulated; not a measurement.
{"formula": "HfIrPtZn", "space_group": "I-4m2", "property": "Bader charges", "method": {"name": "r²SCAN, with Bader's analysis of the density", "program": "our DFT code", "known_error": "In our tests on over 100 crystals, our DFT code's and VASP's mean charges of an element differed by 0.01 e in the median, and by about 0.3 e at most, in perchlorates, where our DFT code's match a calculation with all the electrons."}, "notes": ["A Bader charge is not an oxidation state: in a salt it's usually smaller, and in an alloy it also counts how the atoms share the space.", "Our own script averages the atoms' charges, and gives any maximum of the density on a bond between two like atoms of a non-metal or metalloid to those atoms.", "Electrons between the atoms, as in an electride, count as an atom's unless the density has a maximum there.", "The values leave out spin–orbit coupling."], "structure": {"cell": {"a": 4.139, "c": 7.317}, "sites": [["Hf", "2a", 0, 0, 0], ["Ir", "2c", 0, 0.5, 0.25], ["Pt", "2d", 0, 0.5, 0.75], ["Zn", "2b", 0, 0, 0.5]], "relaxed_in": "r²SCAN", "starting_structure": "a calculated one from the Alexandria database"}, "values": {"mean_charges_e": {"Hf": 1.87, "Ir": -1.14, "Pt": -1.12, "Zn": 0.4}, "mean_basin_volumes_Å3": {"Hf": 11.6, "Ir": 20.0, "Pt": 19.7, "Zn": 11.3}}, "ground_state": {"method": "r²SCAN", "program": "our DFT code", "energy_above_hull_meV_per_atom": 0, "magnetic_order": "none"}, "run_times": {"this_property": ["Our DFT code, r²SCAN single point with Bader charges (4 atoms, 3,456 k-points): 36 s on 4 vCPUs (AMD EPYC)."]}}